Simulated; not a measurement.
{"formula": "NbF5", "space_group": "C2/m", "property": "refractive index and optical absorption", "method": {"name": "r²SCAN+rVV10 by independent particles, moved to HSE06's gap, without excitons, local fields, phonons or spin–orbit coupling", "program": "dft", "known_error": "In our tests on three crystals of molecules or rare-gas atoms the refractive index was 6 to 9% too high, partly because their relaxed cells are denser than the measured ones."}, "notes": ["The onsets rest on HSE06's gap, which is too narrow in such crystals, and leave out excitons, which lower a real edge and so take back much of that error, or reverse it. In our two tests, that gap lay 0.3 and 0.4 eV above the measured edge of absorption.", "Coordinates of k are in the reciprocal axes of the conventional cell.", "The remaining notes are on the crystal's structure and ground state.", "In a crystal of molecules, the gap in r²SCAN+rVV10 was typically 35 to 45% narrower than by G₀W₀ in our tests."], "values": {"refractive_index_at_long_wavelengths": 1.62, "electronic_permittivity": 2.62, "refractive_index_at_589_nm": 1.64, "refractive_index_at_589_nm_by_polarisation": {"at 28° from a": 1.61, "along b": 1.61, "at 37° from c": 1.69}, "birefringence_at_long_wavelengths": 0.076, "birefringence_at_589_nm": 0.081, "abbe_number": 52, "onset_of_direct_absorption_at_1_per_μm_eV": 7.34, "onset_above_band_gap_eV": 0.36, "onset_of_direct_absorption_at_10_per_μm_eV": 7.66, "direct_absorption_at_589_nm_per_μm": 0, "efficiency_of_an_ideal_solar_cell_0.5_μm_thick_by_direct_absorption_percent": 0.0}, "structure": {"cell": {"a": 9.361, "b": 14.164, "c": 4.869, "beta": 98.75}, "sites": [["Nb", "4g", 0, 0.2061, 0], ["Nb", "4i", 0.2633, 0, 0.7387], ["F", "4i", 0.1273, 0, 0.4196], ["F", "4i", 0.3497, 0, 0.1117], ["F", "8j", 0.1138, 0.1873, 0.3436], ["F", "8j", 0.1218, 0.2911, 0.8718], ["F", "8j", 0.1237, 0.0966, 0.8788], ["F", "8j", 0.1277, 0.4017, 0.3585]], "relaxed_in": "r²SCAN+rVV10", "starting_structure": "a calculated one from the Materials Project"}, "ground_state": {"method": "r²SCAN+rVV10", "program": "dft", "energy_above_hull_meV_per_atom": 0, "magnetic_order": "none"}, "notes_on_the_results": {"notes": ["Every transition is moved up by 1.47 eV, which makes the least direct gap 7.00 eV, as in HSE06. That is also its band gap, to within 0.02 eV.", "The transition across r²SCAN+rVV10's least direct gap, at a point near k = (0.14, 1, 0.21), is forbidden or nearly so: its Kane energy 2|p|²/m is under 0.01 eV. The first transition at that point whose mean Kane energy is 1 eV or more lies 0.82 eV higher.", "Direct absorption that is under 1 per μm, but can still matter in a thick piece, begins at the least direct gap of 7.00 eV.", "Some polarisation reaches 1 per μm at 7.29 eV, and at 7.42 eV all of them do, a spread of 0.13 eV. The first polarisation lies along b and the last at 8° from a, 90° apart.", "Up to 14 eV, the mean ε₂, smoothed by 0.1 eV, has peaks of 7.1 at 8.3 eV and 5.0 at 12.4 eV."]}, "run_times": {"this_property": ["HSE06 single point with band energies (24 atoms, 16 k-points, bands at 5 k-points): 20 s on 16 vCPUs (AMD EPYC).", "r²SCAN+rVV10 single point with independent-particle optics (24 atoms, 54 k-points, 191 bands, k·p interpolation between the k-points): 30 s on 16 vCPUs (AMD EPYC).", "r²SCAN+rVV10 single point with independent-particle optics (24 atoms, 54 k-points, 1 k-point for the optics, 69 empty bands): 19 s on 16 vCPUs (AMD EPYC).", "Together these used 18 vCPU-minutes."]}}